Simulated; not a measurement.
{"formula": "Ag2ZnScF7", "space_group": "Imm2", "property": "dielectric response", "method": {"name": "r²SCAN perturbation theory, at 0 K", "program": "dft", "known_error": "In our tests against measurements, in r²SCAN, electronic permittivities under 5, in transition metals' compounds, were typically 10% off (4 crystals)."}, "notes": ["The indices and the reflectance, at normal incidence, hold well below the gap and above the vibrations, and the polarisability is by Clausius and Mossotti's relation. A single permittivity is a mean over directions, and the single index and the reflectance follow from the mean electronic permittivity. The principal indices are listed lowest first, and the birefringence is their spread.", "Tensors have x along a and y in the plane of a and b, and a Born tensor is that of the atom at its site's listed position, with a row for each direction of the field. An element's sites are numbered in the structure's order.", "The listed frequencies are harmonic, at Γ and transverse, with each degenerate set given once, and a negative one is imaginary. Stability away from Γ wasn't calculated.", "The remaining notes are on the crystal's structure and ground state.", "r²SCAN puts Cu's and Ag's filled d levels too high, so such a compound's gap is typically 1 to 2 eV too narrow, and can close."], "caution": "Some of these results are doubtful; see the notes after them.", "structure": {"cell": {"a": 7.445, "b": 10.61, "c": 7.785}, "sites": [["Ag", "4c", 0.2431, 0, 0], ["Ag", "4d", 0, 0.2635, 0.2146], ["Zn", "4c", 0.2477, 0, 0.4661], ["Sc", "4d", 0, 0.2485, 0.7186], ["F", "2a", 0, 0, 0.3762], ["F", "2b", 0, 0.5, 0.0489], ["F", "4d", 0, 0.1552, 0.948], ["F", "4d", 0, 0.3474, 0.4932], ["F", "8e", 0.1979, 0.133, 0.6458], ["F", "8e", 0.1999, 0.3663, 0.7857]], "relaxed_in": "r²SCAN", "starting_structure": "a calculated one from the Materials Cloud three-dimensional crystals database, as copied in the data set Massive Atomic Diversity"}, "values": {"static_permittivity": null, "electronic_permittivity": 2.6, "ionic_permittivity": null, "refractive_index": 1.61, "principal_refractive_indices": [1.603, 1.611, 1.623], "birefringence": 0.019, "reflectance_below_the_gap": 0.055, "electronic_polarisability_Å3_per_formula_unit": 12.8, "static_permittivity_tensor": null, "electronic_permittivity_tensor": [[2.63, 0, 0], [0, 2.59, 0], [0, 0, 2.57]], "born_charges_e": [{"site": "Ag1", "mean": 1.37, "tensor": [[1.46, 0, 0.15], [0, 1.46, 0], [0.15, 0, 1.18]]}, {"site": "Ag2", "mean": 1.37, "tensor": [[1.45, 0, 0], [0, 1.26, 0.11], [0, 0.12, 1.4]]}, {"site": "Zn", "mean": 2.38, "tensor": [[2.32, 0, -0.08], [0, 2.4, 0], [0.03, 0, 2.43]]}, {"site": "Sc", "mean": 3.69, "tensor": [[3.87, 0, 0], [0, 3.69, -0.27], [0, -0.26, 3.53]]}, {"site": "F1", "mean": -1.18, "tensor": [[-1.57, 0, 0], [0, -0.99, 0], [0, 0, -0.98]]}, {"site": "F2", "mean": -1.19, "tensor": [[-1.55, 0, 0], [0, -1.1, 0], [0, 0, -0.94]]}, {"site": "F3", "mean": -1.27, "tensor": [[-0.98, 0, 0], [0, -1.23, 0.31], [0, 0.31, -1.6]]}, {"site": "F4", "mean": -1.26, "tensor": [[-1.01, 0, 0], [0, -1.18, 0.24], [0, 0.23, -1.58]]}, {"site": "F5", "mean": -1.27, "tensor": [[-1.42, 0.39, 0.21], [0.37, -1.32, -0.36], [0.18, -0.34, -1.07]]}, {"site": "F6", "mean": -1.28, "tensor": [[-1.35, -0.4, -0.17], [-0.39, -1.36, -0.26], [-0.14, -0.25, -1.12]]}], "infrared_active_frequencies_cm-1": [17, 23, 25, 45, 55, 60, 62, 65, 78, 87, 91, 95, 110, 115, 126, 132, 132, 141, 149, 152, 164, 167, 170, 177, 190, 193, 196, 220, 226, 241, 257, 268, 272, 278, 288, 303, 305, 315, 341, 355, 373, 393, 406, 409, 452, 478, 486, 512, 521, 539, 552], "permittivity_that_each_adds": null, "other_optical_frequencies_cm-1": [-18, 53, 62, 122, 137, 144, 154, 184, 196, 345, 408, 494], "highest_polar_longitudinal_frequency_cm-1": 582}, "ground_state": {"method": "r²SCAN", "program": "dft", "energy_above_hull_meV_per_atom": 12, "magnetic_order": "none"}, "notes_on_the_results": {"notes": ["The static permittivity is too unsure to count as a result. A polar vibration, at 17 cm⁻¹, is too near zero to tell whether the crystal would distort, since for such a vibration a real frequency under 20 cm⁻¹ can't be told from an imaginary one. As calculated, the static permittivity would be 8.47 along a, 31.0 along b and 13.9 along c, with a mean of 17.8.", "The lowest optical vibration's kinetic energy is 97% F, and the highest one's 100% F.", "By site, the lowest vibration's kinetic energy is 37% F5, 28% F6, 18% F4 and 15% F3."]}, "run_times": {"this_property": ["r²SCAN DFPT Γ-point phonons, permittivity and Born charges with their ground state (22 atoms, 48 k-points, further k-points of its own for the field's response): 1.7 min on 16 vCPUs (AMD EPYC)."]}}